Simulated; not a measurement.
{"formula": "RuSb2Te", "space_group": "Immm", "property": "electric field gradients and quadrupole couplings", "method": {"name": "r²SCAN+rVV10", "program": "dft", "known_error": "In our tests on 74 crystals, 83 quadrupole couplings of various elements lay typically 10% from the measured ones, and within 25% four times in five, though small ones can be far off."}, "notes": ["The gradients are for atoms at rest. Vzz is the tensor's principal value of largest size. A coupling is the size of eQVzz/h, for the isotope's tabulated quadrupole moment Q (Stone, IAEA, INDC(NDS)-0833, 2021). A site's number counts its element's sites in the structure's order.", "Spin–orbit coupling is left out, which can move the gradients at and beside Sb and Te. In our tests it moved some heavy elements' by next to nothing, and Bi's in Bi₂Se₃ by over half."], "caution": "Some of these results are doubtful; see the notes after them.", "structure": {"cell": {"a": 9.224, "b": 9.344, "c": 9.351}, "sites": [["Ru", "8k", 0.25, 0.25, 0.25], ["Sb", "8m", 0.1541, 0, 0.158], ["Sb", "8n", 0.1601, 0.3467, 0], ["Te", "8l", 0, 0.3254, 0.3422]], "relaxed_in": "r²SCAN+rVV10", "starting_structure": "a calculated one from the Alexandria database"}, "values": {"sites": {"Ru": {"Vzz_1e21_V_per_m2": 8.52, "asymmetry": 0.32, "isotope": "101Ru", "quadrupole_coupling_size_MHz": 94.7, "highest_NQR_line_MHz": 27.9}, "Sb1": {"Vzz_1e21_V_per_m2": -15.6, "asymmetry": 0.75, "Vzz_axis": "along b", "isotope": "121Sb", "quadrupole_coupling_size_MHz": 205, "highest_NQR_line_MHz": 56.4}, "Sb2": {"Vzz_1e21_V_per_m2": -16.6, "asymmetry": 0.81, "Vzz_axis": "along c", "isotope": "121Sb", "quadrupole_coupling_size_MHz": 217, "highest_NQR_line_MHz": 59.3}, "Te": {"Vzz_1e21_V_per_m2": -26.1, "asymmetry": 0.74}}}, "ground_state": {"method": "r²SCAN+rVV10", "program": "dft", "energy_above_hull_meV_per_atom": 55, "magnetic_order": "none"}, "notes_on_the_results": {"notes": ["By Löwdin's projections, Sb1's p orbital along the axis of Vzz holds 1.18 electrons, and the two across it 1.04 each on average; Sb2's p orbital along the axis of Vzz holds 1.19 electrons, and the two across it 1.04 each on average. These counts move charge from anions to cations, so they compare only between sites with like neighbours, and to about 0.03 electron. In our tests an imbalance of under 0.2 electron followed the gradient poorly.", "At Ru and Te, a coarser mesh of k-points may change the gradient by up to a quarter, or by 0.04 × 10²¹ V/m² where it is small.", "Where the asymmetry is near 1, Vzz's sign and axis say little.", "The remaining notes are on the crystal's structure and ground state.", "The crystal lies 55 meV per atom above another structure of this formula, one from our own calculations in space group P-1.", "The ground state's bands, in r²SCAN+rVV10, touch or overlap only slightly, and that functional can close a real gap."]}, "run_times": {"this_property": ["r²SCAN+rVV10 single point with electric field gradients, 2 runs (16 atoms): 19 s (500 k-points) and 21 s (6×6×6 k-mesh) on 16 vCPUs (AMD EPYC).", "r²SCAN+rVV10 single point (16 atoms, 6×6×6 k-mesh): 19 s on 16 vCPUs (AMD EPYC).", "Together these used 16 vCPU-minutes."]}}